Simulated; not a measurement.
{"formula": "Ba5YS6", "space_group": "C2/m", "property": "orbital make-up of the electronic states", "method": {"name": "r²SCAN+rVV10, with Löwdin's projections of the states", "program": "our DFT code", "known_error": "In our tests on 61 crystals, our DFT code and VASP agreed within 0.05 eV on a centre and 1 point on a share nine times in ten, but another choice of orbitals often changes a share by 10 to 60% of itself, and typically moves a centre by 0.1 eV, or by 0.3 for an early metal's d and 0.7 for a metal's p."}, "notes": ["Our DFT code projects the states on free atoms' orbitals, made orthogonal by Löwdin's method, and our own script averages over energy, so counts and shares are approximate.", "A shell's centre is the mean energy of the middle 80% of its filled states, over all its element's atoms, and its marks are the means around their 10% and 90% points. Its count includes its share of the bonds, so a formally empty shell has one too.", "Energies are from the Fermi level, and states are counted down to −17 eV. A shell may have gaps between its marks, so its centre is a mean and needn't be a level. Weight in a distant band can pull a mark far out, and the centre too.", "Densities of states are of both spins, and are converged to about 5%, except beside narrow peaks and in dips. Those at the Fermi level are averaged over about 0.1 eV, so beside a steep edge they take in its tail.", "The rest of the states lies in shells that aren't named, such as most elements' outer s, or in no orbital, as between the atoms. Most metals' empty p shells aren't projected on, so their neighbours' counts and shares take in part of that weight.", "The empty d shell of Ba is projected on for the shares, and not for the counts.", "The d shells of Ba and Y are wide enough to take in part of the neighbours' states, so their weight in the filled states and at the Fermi level can be too high.", "These states are calculated without spin–orbit coupling, which would split Ba 5p."], "structure": {"cell": {"a": 7.634, "b": 13.182, "c": 7.597, "beta": 109.59}, "sites": [["Ba", "2a", 0, 0, 0], ["Ba", "4g", 0, 0.329, 0], ["Ba", "4h", 0, 0.1658, 0.5], ["Y", "2d", 0, 0.5, 0.5], ["S", "4i", 0.2753, 0, 0.7343], ["S", "8j", 0.2291, 0.3478, 0.7309]], "relaxed_in": "r²SCAN+rVV10", "starting_structure": "a calculated one from the Alexandria database"}, "values": {"filled_shells": {"Ba 5p": {"electrons_per_atom": 6.0, "centre_eV": -14.28, "lower_mark_eV": -15.1, "upper_mark_eV": -13.0}, "Y 4d": {"electrons_per_atom": 1.8, "centre_eV": null, "lower_mark_eV": null, "upper_mark_eV": -1.5}, "S 3p": {"electrons_per_atom": 5.3, "centre_eV": -3.9, "lower_mark_eV": -4.8, "upper_mark_eV": -3.2}}, "states_at_the_fermi_level_per_eV_per_atom": 0.22, "mean_states_per_eV_per_atom_in_ranges_from_the_fermi_level": {"−1.5 to 0 eV": 0.056, "−0.3 to 0 eV": 0.17, "0 to 0.3 eV": 0.26, "0 to 1.5 eV": 0.46}, "shares_at_the_fermi_level_percent": {"Ba 5d": 75, "Y 4d": 15, "S 3p": 5, "the rest": 5}, "states_at_the_fermi_level_per_eV_per_atom_of_its_element": {"Ba 5d": 0.39, "Y 4d": 0.39, "S 3p": 0.023}}, "ground_state": {"method": "r²SCAN+rVV10", "program": "our DFT code", "energy_above_hull_meV_per_atom": 27, "magnetic_order": "none"}, "notes_on_the_results": {"notes": ["Part of Y 4d lies far down, among the s bands, which pull its lower mark down to −13.2 eV, and can pull its centre too, which comes out at −4.80 eV, so neither is given as a value.", "Within 1.5 eV of the Fermi level the density of states, per eV and atom and averaged over about 0.1 eV, is highest (0.68) at the upper end of that range. Unaveraged, it is under 0.002, as in a gap or a very light band, from about −2.94 to −0.59 eV.", "The remaining notes are on the crystal's structure and ground state.", "The ground state's Fermi level lies about 0.6 eV above a gap of about 2.3 eV, with 1 electron between them for every 12 atoms."]}, "run_times": {"this_property": ["Our DFT code, r²SCAN+rVV10 single point with density of states, 2 runs (12 atoms, 180 k-points, 1,089-point k-mesh for the density of states): 46 to 59 s each on 16 vCPUs (AMD EPYC).", "Of these, the runs added for the analysis of the shells (methods run: r²SCAN+rVV10) used 16 vCPU-minutes.", "Of these, the runs added for the analysis of the Fermi level (methods run: r²SCAN+rVV10) used 12 vCPU-minutes.", "A calculation may also rest on runs that weren't added for it."]}}